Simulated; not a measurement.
{"material": "amorphous Al₀.₅Ta₀.₅O₁.₄₅N₀.₃₆ on InP", "family": "amorphous insulators on silicon, germanium and other cubic channels", "design": {"channel": "InP", "host": "Al", "guest": "Ta", "share": 0.5, "nitrogen": 0.2}, "what": "band alignment of amorphous Al₀.₅Ta₀.₅O₁.₄₅N₀.₃₆ and InP(001), as the mean of 10 stacks", "method": "A stack is periodic, with two abrupt interfaces on InP(001), and has no native oxide, interlayer, hydrogen or fixed charge. Both of the channel's faces end in In. The insulator has just enough extra anions to take the electrons of the faces' cut bonds. The insulator was melted and quenched between the faces by the learned potential PET-MAD, with every mass set to 25 u, under restraints that keep the channel whole, its back bonds free of anions, the anions apart and the film unpolarised. Then r²SCAN relaxed it for up to about eight steps at one k-point, with the channel's inner planes held, and lined up the two sides by the potentials at their atoms. The insulator's edges are medians over 6 cells of the glass alone, which PET-MAD quenched and r²SCAN relaxed. They are from PBE0 with 1/ε∞ of exact exchange, in one snapshot of PET-MAD's zero-point and 300 K vibrations. The channel's edges are HSE06's at r²SCAN's lattice, with the valence edge raised as spin–orbit coupling raises r²SCAN's. The code is our DFT code, but for the channel's lattice and spin–orbit shift and the glass's ε∞, which are VASP's. The optical permittivity is from r²SCAN in VASP.", "check_against_measurements": {"summary": "This method failed its check, against internal photoemission from one group on 12 channels and photoemission from seven groups on silicon. Between channels, a change in the insulator's conduction edge over the channel's valence edge was 0.68 eV off (root mean square), where 0.5 was allowed and predicting no change gives 0.70. A change of insulator was 0.69 eV off for electrons, against 0.64, and 0.87 for holes, against 0.92. Without silica, both were about twice as far off as predicting no change. Against internal photoemission, the conduction edges of insulators other than silica lay 0.5 eV too low on silicon, on average, and 0.5 eV too high on germanium. Barriers for holes were 0.7 eV too high on average, and Al₂O₃'s and HfO₂'s on silicon 0.9 to 2.3 eV too high. Nine of the alloy channels weren't compared, SiGe among them. The channel's gap, which the barrier for electrons subtracts, is unchecked, as are the density, the permittivity and the bonds.", "properties": {}}, "caveats": ["The potential feels no long-range field, and it sets where the ions near the interface end up, and so the interface's dipole. Melting eight pairs again in r²SCAN moved their mean barriers by up to 0.7 eV, and the standard errors leave that out.", "A stack has a gap if r²SCAN gives it over 0.3 eV at its one k-point. The others are averaged in, and the mean is unsound if they are the majority.", "By our own rule, a cell is partly crystallised if its cations' strongest Bragg peak is over half a perfect crystal's. Glassy ones have 0.15 to 0.4 of it, and some lie between.", "The hybrid's gaps of these glasses can miss those of real films by about 2 eV either way. Silica's is 9.9 eV against a measured 8.9 (Afanas'ev and Stesmans, 2000)."], "against_photoemission": "This very pair wasn't compared. In the check's Al₂O₃ on InP, the insulator's conduction edge over the channel's valence edge is within 0.1 eV of one group's measured value, and the barrier for holes is 1.08 eV above what follows from that group's gap of the insulator. Nitrogen moves the valence edge, and this design may miss by another amount.", "percent_of_stacks_with_a_gap": 100.0, "channel_gap_ev": 1.329, "values": {"electron_barrier_ev": 1.819, "hole_barrier_ev": 1.62, "insulator_gap_ev": 4.769, "density_g_cm3": 5.864, "optical_permittivity": 3.934}, "standard_errors_of_sampling": {"electron_barrier_ev": 0.113, "hole_barrier_ev": 0.086, "insulator_gap_ev": 0.122, "density_g_cm3": 0.064, "optical_permittivity": 0.076}, "standard_deviation_between_stacks_ev": 0.198, "with_the_glass_edges_from": {"r2scan": {"electron_barrier_ev": 1.295, "hole_barrier_ev": 0.736}, "hse06": {"electron_barrier_ev": 1.531, "hole_barrier_ev": 1.305}, "dielectric_dependent_pbe0_at_rest": {"electron_barrier_ev": 1.889, "hole_barrier_ev": 1.737}}, "partly_crystallised_but_counted_with_the_rest": {"stacks": "0 of 10", "cells_of_the_glass": "0 of 6"}, "definitions": "The barrier for holes is the channel's valence edge less the insulator's, and that for electrons is the insulator's conduction edge less the channel's. By our own rule, the glass's valence edge passes over one filled level for every 20 anions, which in oxides usually puts it 0.2 to 0.7 eV under the highest, and with nitrogen can put it further. Its conduction edge passes over up to as many empty levels that are spread over fewer than ten atoms.", "run_times": ["r²SCAN and HSE06 on the channel's crystal in our DFT code (8 atoms): 28 s on 16 vCPUs (AMD EPYC).", "melt, quench and vibrations of the glass with PET-MAD, 6 runs (107 atoms): 2,196 to 2,547 s each on 4 vCPUs (AMD EPYC).", "r²SCAN relaxation of the glass in our DFT code, 6 runs (107 atoms): 166 to 390 s each on 16 vCPUs (AMD EPYC, Intel Xeon).", "levels of the glass in our DFT code, once with HSE06 and twice with dielectric-dependent PBE0, 6 runs (107 atoms): 155 to 775 s each on 16 vCPUs (AMD EPYC, Intel Xeon).", "melt and quench of the insulator on the channel with PET-MAD, 10 runs (251 atoms): 882 to 6,106 s each on 16 vCPUs (AMD EPYC, Intel Xeon).", "r²SCAN relaxation of the stack in our DFT code, 10 runs (251 atoms): 221 to 434 s each on 16 vCPUs (AMD EPYC)."]}